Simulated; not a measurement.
{"formula": "NaLi3(NH2)4", "space_group": "I-4", "property": "piezoelectric response", "method": {"name": "r²SCAN, from the Berry phases and stresses of strained cells, the Born charges and the vibrations at Γ, at 0 K", "program": "dft", "known_error": "In our tests of r²SCAN on three crystals like wurtzite, d₃₃ was 2 to 20% from the measured one, and a soft crystal's coefficients, or those whose electrons' and atoms' parts largely cancel, can be much further off."}, "notes": ["The H nuclei's zero-point motion is left out, and can change the response greatly where a hydrogen bond is short or a group of atoms turns easily.", "The coefficients are the independent ones of one domain, in Voigt's notation, with x along a and y in the plane of a and b. e is for a held strain, and d for a free crystal. Both change sign in the inverted crystal.", "The remaining notes are on the crystal's structure and ground state.", "The gap in r²SCAN is typically 20 to 30% too narrow, by our tests."], "caution": "Some of these results are doubtful; see the notes after them.", "structure": {"cell": {"a": 4.993, "c": 11.474}, "sites": [["Na", "2a", 0, 0, 0], ["Li", "2c", 0, 0.5, 0.25], ["Li", "4e", 0, 0, 0.2386], ["N", "8g", 0.2322, 0.2584, 0.3519], ["H", "8g", 0.0771, 0.6767, 0.6383], ["H", "8g", 0.0958, 0.2566, 0.4184]], "relaxed_in": "r²SCAN", "starting_structure": "a calculated one from the Materials Project"}, "values": {"largest_longitudinal_e_C_per_m2": 0.17, "largest_longitudinal_d_pC_per_N": null, "largest_shear_d_pC_per_N": null, "size_of_hydrostatic_d_pC_per_N": 0.0, "largest_longitudinal_g_mV_m_per_N": null, "largest_thickness_coupling_k2_percent": null, "largest_shear_thickness_coupling_k2_percent": null, "largest_clamped_film_e31f_C_per_m2": 0.35, "largest_harvesting_figure_GPa": null, "e_C_per_m2": {"e14": -0.19, "e15": -0.12, "e31": -0.02, "e36": 0.03}, "d_pC_per_N": null, "elastic_constants_GPa": {"C11": 42.9, "C12": 13.3, "C13": 12.7, "C33": 40.6, "C44": 4.5, "C66": 21.0, "C16": -1.3}}, "ground_state": {"method": "r²SCAN", "program": "dft", "energy_above_hull_meV_per_atom": 0, "magnetic_order": "none"}, "notes_on_the_results": {"notes": ["Strain coefficients, for a free crystal, as calculated but too unsure to count: d₁₄ = −41.7, d₁₅ = −27.7, d₃₁ = −0.7 and d₃₆ = 1.4 pC/N.", "The longitudinal e is largest in size along (x, y, z) = (0.74, 0.35, 0.58), at −0.17 C/m². Of that, −0.02 comes from the electrons with the atoms held, and −0.15 from the atoms' shifts, to which the vibration at 166 cm⁻¹ (54% Na, 17% N, 14% Li and 14% H, by kinetic energy) gives −0.12.", "The coupling k² of a plate's longitudinal thickness vibration is too unsure to count as a result, since a strain or a vibration is so soft that a small error in its stiffness would change it by more than a quarter. A shear thickness vibration's k² is too unsure to count as a result, since a small error in the forces would change it by more than a quarter.", "In a film that its substrate holds in the plane, the transverse coefficient e₃₁,f, which is the charge on its faces for a stretch in the plane, is up to 0.35 C/m² in size, with the film's normal along (x, y, z) = (0.84, 0.40, 0.37). With that normal, e₃₁,f is +0.35 C/m² for a stretch along (x, y, z) = (−0.30, −0.23, 0.92), against +0.08 for one across that. Of the +0.35, +0.03 comes from the electrons with the atoms held, and +0.32 from the atoms' shifts, to which the vibration at 166 cm⁻¹ (54% Na, 17% N, 14% Li and 14% H, by kinetic energy) gives +0.24. Its square over the permittivity is too unsure to count as a result, since a small error in the forces would change that by more than a quarter.", "The strain coefficients d are too unsure to count one by one, since together they would change by more than a quarter with C₁₁, C₂₂, … C₆₆ each 1 GPa stiffer and the vibrations stiffer by their likely error. Most of that change comes from the vibrations, the lowest of which is at 85 cm⁻¹. So stiffened, the largest longitudinal d would be 10.7 pC/N, a plate's largest voltage coefficient g would be 212 mV m/N and the largest shear coefficient would be 27.8 pC/N. The crystal isn't polar, so an equal pressure on all sides gives no polarisation.", "Those oversensitive figures came out as follows: the longitudinal k² 1.5%, the shear k² 18.2%, e₃₁,f²/ε 2.4 GPa, the largest longitudinal d 19.2 pC/N, a plate's largest g 347.6 mV m/N and the largest shear coefficient 50.1 pC/N."]}, "run_times": {"this_property": ["r²SCAN DFPT Γ-point phonons, permittivity and Born charges with their ground state (16 atoms, 75 k-points, further k-points of its own for the field's response): 18 s on 16 vCPUs (AMD EPYC).", "r²SCAN single point with Berry-phase polarisation, 5 runs (16 atoms, 5×5×5 k-mesh): 8 to 17 s each on 4 vCPUs (AMD EPYC), summing to 64 s.", "Together these used 9.1 vCPU-minutes."]}}